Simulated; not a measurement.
{"formula": "BaCa(SeO4)2", "space_group": "R-3", "property": "elastic stiffness", "method": {"name": "r²SCAN, from the stresses under strains of about 1% with the atoms relaxed, at 0 K", "program": "dft", "known_error": "In our tests of r²SCAN on semiconductors and insulators without moments, the bulk modulus was typically 6% from the measured one (167 crystals), and the shear modulus 4%, mostly too high (57)."}, "notes": ["The constants are the independent ones, in Voigt's notation, with x along a and y in the plane of a and b.", "The first three moduli are a polycrystal's, as Hill's means of Reuss's and Voigt's bounds, and they give the sound speeds and the Debye temperature. The hydrostatic bulk modulus is a single crystal's, in the limit of zero pressure. The minimum conductivity is Cahill's estimate of what vibrations alone would carry in the same solid fully disordered, at high temperature, and isn't the crystal's.", "An elastically stable crystal can still have unstable vibrations.", "The remaining notes are on the crystal's structure and ground state.", "The gap in r²SCAN is typically 20 to 30% too narrow, by our tests."], "structure": {"cell": {"a": 5.222, "c": 22.931}, "sites": [["Ba", "3a", 0, 0, 0], ["Ca", "3b", 0, 0, 0.5], ["Se", "6c", 0, 0, 0.2502], ["O", "6c", 0, 0, 0.3221], ["O", "18f", 0.0164, 0.3083, 0.7716]], "relaxed_in": "r²SCAN", "starting_structure": "a calculated one from the Alexandria database"}, "values": {"bulk_modulus_GPa": 47.6, "shear_modulus_GPa": 23.9, "young_modulus_GPa": 61.5, "poisson_ratio": 0.28, "elastically_stable": true, "elastic_constants_GPa": {"C11": 85.0, "C12": 36.7, "C13": 34.7, "C33": 56.2, "C44": 35.5, "C14": 12.8, "C15": -2.5}, "density_g_per_cm3": 4.26, "hydrostatic_bulk_modulus_GPa": 46.5, "bulk_modulus_bounds_GPa": [46.5, 48.7], "shear_modulus_bounds_GPa": [20.9, 27.0], "universal_anisotropy_index": 1.5, "bulk_over_shear_modulus": 1.99, "young_moduli_along_x_y_z_GPa": [51.9, 51.9, 36.4], "linear_compressibilities_along_x_y_z_per_TPa": [4.85, 4.85, 11.8], "longitudinal_sound_speed_km_per_s": 4.32, "transverse_sound_speed_km_per_s": 2.37, "mean_sound_speed_km_per_s": 2.64, "debye_temperature_K": 319, "minimum_lattice_thermal_conductivity_W_per_m_K": 0.83}, "ground_state": {"method": "r²SCAN", "program": "dft", "energy_above_hull_meV_per_atom": 36, "magnetic_order": "none"}, "run_times": {"this_property": ["r²SCAN relaxation in a fixed cell for the elastic constants, 5 runs (12 atoms, 108 k-points): from 6 s (2 steps) to 16 s (5 steps) on 16 vCPUs (AMD EPYC), summing to 57 s."]}}